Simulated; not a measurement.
{"material": "ErAu₂ on 6H-SiC(000-1)", "family": "contacts to silicon carbide", "design": {"semiconductor": "6H-SiC", "face": "(000-1)", "contact": "ErAu2"}, "name": "ErAu₂ on 6H-SiC(000-1)", "semiconductor": "6H-SiC", "semiconductor_face": "(000-1)", "contact": "ErAu2", "contact_structure": "relaxed from COD 1510393", "contact_space_group": "I4/mmm", "spin": "none, so any magnetic order is left out", "terminating_element": null, "segregated_element": null, "method": "Periodic cells of alternating semiconductor and contact, each with two interfaces and its own orientation of the contact, which takes the strain. The learned potential PET-MAD chose each cell's endings and arrangement. Our DFT code then relaxed all but the semiconductor's middle in r²SCAN (PAW, 480 eV). A barrier joins r²SCAN's Fermi level to the bulk's HSE06 band edges through the electrostatic potential in that middle, with spin–orbit coupling in the valence edge. It is the named face's, and the interface energy is the mean of that face's and the opposite one's. The interface energy is against the bulk semiconductor and the strained contact, whose strain energy is the learned potential's, at the chemical potentials given, which are in the middle of any range that is left free, and against the pure element for any added atoms. That with no reservoir has each cell at the potentials that favour it least, of those that the two crystals allow. A relaxation has settled once its forces are under 0.12 eV/Å and the next step promises under 0.03 eV, or once they are under 0.35 eV/Å and two steps have gained under 0.03 eV.", "check_against_measurements": {"summary": "This method failed its comparison with measurements on such contacts. Against 8 published barriers of cleanly laid or reacted contacts on bare 6H-SiC, it was 0.39 eV off (root mean square), and 0.18 eV too high on average. Seven more, on oxygen-covered 3C-SiC, were 0.71 eV too low. Over all 15, the difference between two contacts was 0.51 eV off, which is worse than the 0.41 eV of predicting none, and had the right sign in only 12 of 23 pairs that differ by 0.2 eV or more. Most compounds, and interface energies, are unchecked. The calculated gaps are 0.11 to 0.14 eV under the measured ones in Hara's thesis (Kyoto University). So these values are this method's, and aren't known to be a real contact's.", "properties": {}}, "known_limit": "Where our DFT code holds a lanthanide's 4f shell in the core, it uses pslibrary's PAW files with an added f projector. That projector was set by agreement with VASP, so a repeat in VASP isn't wholly independent.", "notes": ["on this polar face the barrier is rough, as the potential's slope in the semiconductor's middle is followed in a straight line to the face", "the 4f electrons of Er are held in the core, as for a trivalent atom", "every interface is clean and at 0 K; the search lets the outer 3 to 4 Å of each crystal mix, which for a reactive metal can take up most or all of the contact, as that may be only 11 Å thick", "the search is short and can miss the lowest arrangement, and the barriers have no image lowering or band bending", "the k-mesh is shifted to leave out the zone's centre, so states at a band's very edge aren't sampled; a negative barrier means that the Fermi level lies in the band, and its size is rough", "VASP supplied the band edges' small steps from the k-mesh to the true extrema, and the spin–orbit shift", "the learned potential was given Y in place of Er", "the search could add or remove outer atoms, so the element that meets the contact needn't be the one that usually ends this face"], "electron_barrier_eV": 2.17, "hole_barrier_eV": 0.74, "hse06_band_gap_eV": 2.91, "interface_energy_J_per_m2": 1.85, "interface_energy_with_no_reservoir_J_per_m2": 2.24, "values_are": "means over the cells", "cells_without_a_result": 0, "barrier_standard_error_eV": 0.23, "barrier_standard_error_is": "from these cells' scatter", "chemical_potentials_against_the_elements_eV": {"Si": -0.36, "C": -0.36, "Er": -1.45, "Au": -0.73}, "cells": [{"contact_face": "(001)", "contact_strains_percent": [2.3, -1.6], "area_angstrom2": 41.0, "formula": "C45Au21Er12Si45", "electron_barrier_eV": 1.94, "hole_barrier_eV": 0.97, "interface_energy_J_per_m2": 1.59, "rough_electron_barrier_at_the_opposite_face_eV": 1.32, "k_mesh": [6, 4, 1], "largest_force_eV_per_angstrom": 0.067, "relaxation_settled": true, "thickest_mixed_layer_angstrom": 0.0, "contact_atoms": 33, "contact_atoms_over_3.6_angstrom_from_the_semiconductors": 27, "structure_from_the_learned_potential": {"lattice_angstrom": [[4.615, 2.664, 0.0], [-6.153, 5.329, 0.0], [1.884, -1.093, 40.061]], "species": ["Au", "Au", "Au", "Er", "Er", "Er", "Au", "Au", "Au", "Si", "Si", "Si", "Si", "Si", "C", "C", "C", "C", "C", "Si", "Si", "Si", "Si", "Si", "C", "C", "C", "C", "C", "Si", "Si", "Si", "Si", "Si", "C", "C", "C", "C", "C", "Si", "Si", "Si", "Si", "Si", "C", "C", "C", "C", "C", "Si", "Si", "Si", "Si", "Si", "C", "C", "C", "C", "C", "Si", "Si", "Si", "Si", "Si", "C", "C", "C", "C", "C", "Si", "Si", "Si", "Si", "Si", "C", "C", "C", "C", "C", "Si", "Si", "Si", "Si", "Si", "C", "C", "C", "C", "C", "Si", "Si", "Si", "Si", "Si", "C", "C", "C", "C", "C", "Er", "Er", "Er", "Au", "Au", "Au", "Au", "Au", "Au", "Er", "Er", "Er", "Au", "Au", "Au", "Au", "Au", "Au", "Er", "Er", "Er", "Au", "Au", "Au"], "cartesian_positions_angstrom": [[-3.39, 4.947, -15.535], [3.79, 3.173, -15.535], [0.204, 4.064, -15.529], [-2.074, 2.745, -13.983], [1.49, 1.838, -13.966], [-1.124, 6.263, -13.947], [-3.5, 4.875, -12.604], [3.82, 3.192, -12.57], [0.323, 4.144, -12.574], [-1.528, 4.44, -10.456], [3.099, 1.805, -10.45], [-0.03, 1.756, -10.41], [-4.565, 4.466, -10.401], [1.501, 4.424, -10.365], [-1.515, 6.228, -9.82], [1.547, 0.913, -9.783], [-3.061, 3.546, -9.754], [3.051, 3.557, -9.729], [-0.025, 3.53, -9.732], [-1.531, 6.22, -7.903], [1.542, 0.9, -7.883], [-3.068, 3.551, -7.866], [3.07, 3.554, -7.852], [-0.009, 3.546, -7.852], [-3.071, 5.336, -7.269], [-6.148, 5.328, -7.266], [-0.001, 5.331, -7.259], [1.534, 2.665, -7.239], [-1.542, 2.662, -7.23], [-3.074, 5.333, -5.359], [-1.539, 2.665, -5.341], [-0.001, 5.332, -5.354], [0.004, -0.002, -5.358], [1.538, 2.664, -5.345], [1.539, 0.887, -4.723], [-3.078, 3.556, -4.723], [-1.538, 6.218, -4.724], [3.08, 3.55, -4.72], [0.0, 3.556, -4.719], [1.538, 0.888, -2.831], [-3.077, 3.553, -2.831], [-1.538, 6.217, -2.831], [3.077, 3.553, -2.831], [0.0, 3.553, -2.831], [0.0, 1.776, -2.204], [-4.615, 4.441, -2.204], [-3.077, 7.105, -2.204], [1.538, 4.441, -2.204], [-1.538, 4.441, -2.204], [0.0, 1.776, -0.317], [-4.615, 4.441, -0.317], [-3.077, 7.105, -0.317], [1.538, 4.441, -0.317], [-1.538, 4.441, -0.317], [-3.077, 5.329, 0.307], [-1.538, 2.664, 0.307], [0.0, 5.329, 0.307], [0.0, 0.0, 0.307], [1.538, 2.664, 0.307], [-3.077, 5.329, 2.2], [-1.538, 2.664, 2.2], [0.0, 5.329, 2.2], [0.0, 0.0, 2.2], [1.538, 2.664, 2.2], [0.0, 1.776, 2.831], [-4.615, 4.441, 2.831], [-3.077, 7.105, 2.831], [1.538, 4.441, 2.831], [-1.538, 4.441, 2.831], [0.002, 1.775, 4.721], [-4.616, 4.434, 4.722], [-3.074, 7.101, 4.723], [1.538, 4.442, 4.723], [-1.543, 4.44, 4.722], [1.54, 0.88, 5.341], [-3.079, 3.552, 5.356], [-1.538, 6.212, 5.356], [3.079, 3.552, 5.344], [-0.004, 3.554, 5.341], [-0.01, 3.561, 7.23], [-4.61, 6.2, 7.23], [3.079, 3.551, 7.232], [-3.08, 3.557, 7.257], [-1.533, 6.207, 7.257], [1.527, 2.654, 7.798], [-1.541, 2.666, 7.856], [-6.15, 5.321, 7.856], [-3.074, 5.333, 7.884], [0.008, 5.324, 7.884], [1.494, 2.635, 9.666], [-1.544, 2.622, 9.762], [4.579, 2.675, 9.76], [0.047, 5.316, 9.818], [-3.061, 5.37, 9.817], [3.026, 3.52, 10.332], [0.016, 3.516, 10.415], [1.517, 0.914, 10.414], [-1.497, 6.207, 10.448], [-3.061, 3.588, 10.448], [-4.956, 4.702, 12.278], [-1.479, 4.011, 12.279], [1.921, 2.885, 12.367], [-0.36, 1.566, 13.872], [-2.749, 6.142, 13.909], [0.868, 5.206, 13.91], [-5.077, 4.767, 15.416], [-1.483, 3.872, 15.416], [2.028, 2.944, 15.463], [0.8, 5.203, 16.961], [-0.247, 1.628, 16.947], [-2.78, 6.077, 16.961], [2.067, 2.964, 18.484], [-5.094, 4.757, 18.478], [-1.5, 3.858, 18.477], [0.8, 5.192, 20.002], [-0.232, 1.634, 19.997], [-2.787, 6.079, 20.001], [-5.096, 4.744, 21.522], [-1.509, 3.857, 21.52], [2.078, 2.968, 21.522], [0.803, 5.189, 23.059], [-0.226, 1.635, 23.044], [-2.788, 6.08, 23.051]]}, "structure_relaxed_in_r2scan": {"lattice_angstrom": [[4.615, 2.664, 0.0], [-6.153, 5.329, 0.0], [1.872, -1.091, 39.88]], "species": ["Au", "Au", "Au", "Er", "Er", "Er", "Au", "Au", "Au", "Si", "Si", "Si", "Si", "Si", "C", "C", "C", "C", "C", "Si", "Si", "Si", "Si", "Si", "C", "C", "C", "C", "C", "Si", "Si", "Si", "Si", "Si", "C", "C", "C", "C", "C", "Si", "Si", "Si", "Si", "Si", "C", "C", "C", "C", "C", "Si", "Si", "Si", "Si", "Si", "C", "C", "C", "C", "C", "Si", "Si", "Si", "Si", "Si", "C", "C", "C", "C", "C", "Si", "Si", "Si", "Si", "Si", "C", "C", "C", "C", "C", "Si", "Si", "Si", "Si", "Si", "C", "C", "C", "C", "C", "Si", "Si", "Si", "Si", "Si", "C", "C", "C", "C", "C", "Er", "Er", "Er", "Au", "Au", "Au", "Au", "Au", "Au", "Er", "Er", "Er", "Au", "Au", "Au", "Au", "Au", "Au", "Er", "Er", "Er", "Au", "Au", "Au"], "cartesian_positions_angstrom": [[-3.38, 4.944, -15.489], [3.802, 3.178, -15.482], [0.224, 4.064, -15.481], [-2.042, 2.753, -13.974], [1.507, 1.843, -13.948], [-1.11, 6.264, -13.965], [-3.494, 4.87, -12.618], [3.85, 3.183, -12.582], [0.366, 4.17, -12.599], [-1.536, 4.437, -10.452], [3.097, 1.816, -10.444], [-0.039, 1.742, -10.407], [-4.565, 4.462, -10.42], [1.489, 4.426, -10.372], [-1.518, 6.228, -9.83], [1.545, 0.911, -9.796], [-3.064, 3.539, -9.758], [3.036, 3.561, -9.721], [-0.032, 3.52, -9.735], [-1.531, 6.22, -7.907], [1.539, 0.902, -7.889], [-3.069, 3.548, -7.869], [3.06, 3.557, -7.846], [-0.016, 3.54, -7.851], [-3.073, 5.335, -7.272], [-6.152, 5.33, -7.267], [-0.003, 5.329, -7.259], [1.53, 2.662, -7.234], [-1.546, 2.662, -7.222], [-3.076, 5.332, -5.363], [-1.542, 2.665, -5.339], [-0.003, 5.331, -5.356], [0.002, -0.002, -5.36], [1.535, 2.662, -5.344], [1.538, 0.886, -4.725], [-3.081, 3.556, -4.724], [-1.54, 6.218, -4.727], [3.077, 3.55, -4.722], [-0.001, 3.555, -4.719], [1.538, 0.888, -2.831], [-3.077, 3.553, -2.831], [-1.538, 6.217, -2.831], [3.077, 3.553, -2.831], [0.0, 3.553, -2.831], [0.0, 1.776, -2.204], [-4.615, 4.441, -2.204], [-3.077, 7.105, -2.204], [1.538, 4.441, -2.204], [-1.538, 4.441, -2.204], [0.0, 1.776, -0.317], [-4.615, 4.441, -0.317], [-3.077, 7.105, -0.317], [1.538, 4.441, -0.317], [-1.538, 4.441, -0.317], [-3.077, 5.329, 0.307], [-1.538, 2.664, 0.307], [0.0, 5.329, 0.307], [0.0, 0.0, 0.307], [1.538, 2.664, 0.307], [-3.077, 5.329, 2.2], [-1.538, 2.664, 2.2], [0.0, 5.329, 2.2], [0.0, 0.0, 2.2], [1.538, 2.664, 2.2], [0.0, 1.776, 2.831], [-4.615, 4.441, 2.831], [-3.077, 7.105, 2.831], [1.538, 4.441, 2.831], [-1.538, 4.441, 2.831], [0.002, 1.776, 4.725], [-4.616, 4.436, 4.727], [-3.075, 7.102, 4.728], [1.538, 4.442, 4.728], [-1.541, 4.44, 4.727], [1.54, 0.882, 5.349], [-3.078, 3.553, 5.361], [-1.538, 6.213, 5.36], [3.08, 3.553, 5.352], [-0.004, 3.554, 5.349], [-0.01, 3.559, 7.241], [-4.612, 6.202, 7.241], [3.079, 3.552, 7.245], [-3.078, 3.557, 7.265], [-1.533, 6.21, 7.264], [1.528, 2.656, 7.821], [-1.54, 2.668, 7.876], [-6.15, 5.321, 7.874], [-3.074, 5.334, 7.892], [0.008, 5.325, 7.892], [1.497, 2.637, 9.686], [-1.541, 2.617, 9.785], [4.575, 2.679, 9.783], [0.042, 5.315, 9.821], [-3.066, 5.367, 9.821], [3.025, 3.518, 10.357], [0.018, 3.518, 10.445], [1.52, 0.915, 10.442], [-1.501, 6.199, 10.468], [-3.07, 3.589, 10.468], [-4.951, 4.686, 12.249], [-1.492, 4.034, 12.246], [1.894, 2.871, 12.361], [-0.394, 1.548, 13.829], [-2.744, 6.156, 13.89], [0.884, 5.206, 13.886], [-5.062, 4.772, 15.38], [-1.48, 3.88, 15.381], [2.029, 2.944, 15.435], [0.802, 5.209, 16.914], [-0.241, 1.633, 16.901], [-2.774, 6.078, 16.916], [2.068, 2.968, 18.388], [-5.089, 4.76, 18.38], [-1.499, 3.859, 18.379], [0.798, 5.192, 19.933], [-0.224, 1.64, 19.927], [-2.787, 6.08, 19.936], [-5.095, 4.748, 21.405], [-1.509, 3.858, 21.395], [2.085, 2.971, 21.405], [0.8, 5.191, 22.904], [-0.221, 1.642, 22.898], [-2.789, 6.076, 22.91]]}}, {"contact_face": "(110)", "contact_strains_percent": [3.3, 2.3], "area_angstrom2": 24.6, "formula": "C24Au11Er6Si25", "electron_barrier_eV": 2.4, "hole_barrier_eV": 0.51, "interface_energy_J_per_m2": 2.12, "rough_electron_barrier_at_the_opposite_face_eV": 0.92, "k_mesh": [6, 6, 1], "largest_force_eV_per_angstrom": 0.07, "relaxation_settled": true, "thickest_mixed_layer_angstrom": 0.0, "contact_atoms": 17, "contact_atoms_over_3.6_angstrom_from_the_semiconductors": 11, "structure_from_the_learned_potential": {"lattice_angstrom": [[4.615, 2.664, 0.0], [-4.615, 2.664, 0.0], [-0.488, 1.917, 36.118]], "species": ["Au", "Er", "Au", "Er", "Au", "Au", "Si", "Si", "Si", "C", "C", "C", "Si", "Si", "Si", "C", "C", "C", "Si", "Si", "Si", "C", "C", "C", "Si", "Si", "Si", "C", "C", "C", "Si", "Si", "Si", "C", "C", "C", "Si", "Si", "Si", "C", "C", "C", "Si", "Si", "Si", "C", "C", "C", "Si", "Si", "Si", "C", "C", "C", "Si", "Au", "Er", "Er", "Au", "Au", "Er", "Au", "Au", "Er", "Au", "Au"], "cartesian_positions_angstrom": [[-0.318, 1.989, -15.439], [2.761, 1.999, -15.422], [-3.386, 2.006, -15.437], [0.447, 3.317, -12.883], [-2.539, 3.256, -12.74], [3.626, 3.279, -12.729], [3.037, 1.8, -10.428], [-0.014, 1.704, -10.397], [-3.02, 1.828, -10.397], [-0.001, 3.554, -9.884], [1.54, 0.904, -9.714], [3.065, 3.547, -9.714], [0.001, 3.554, -7.911], [1.54, 0.896, -7.844], [3.074, 3.55, -7.844], [0.001, 5.319, -7.258], [-1.528, 2.671, -7.26], [1.527, 2.674, -7.25], [-1.531, 2.669, -5.352], [0.001, -0.005, -5.35], [1.533, 2.669, -5.347], [1.54, 0.888, -4.729], [-1.538, 0.889, -4.729], [-0.0, 3.554, -4.717], [1.538, 0.888, -2.831], [-1.538, 0.888, -2.831], [0.0, 3.553, -2.831], [0.0, 1.776, -2.204], [1.538, 4.441, -2.204], [-1.538, 4.441, -2.204], [0.0, 1.776, -0.317], [1.538, 4.441, -0.317], [-1.538, 4.441, -0.317], [-1.538, 2.664, 0.307], [0.0, 0.0, 0.307], [1.538, 2.664, 0.307], [-1.538, 2.664, 2.2], [0.0, 0.0, 2.2], [1.538, 2.664, 2.2], [0.0, 1.776, 2.831], [1.538, 4.441, 2.831], [-1.538, 4.441, 2.831], [0.001, 1.775, 4.728], [1.539, 4.437, 4.729], [-1.54, 4.439, 4.728], [1.536, 0.881, 5.346], [-1.533, 0.887, 5.346], [-0.003, 3.554, 5.346], [0.012, 3.53, 7.259], [3.053, 3.547, 7.259], [1.549, 0.906, 7.26], [-1.539, 2.66, 7.832], [1.538, 2.661, 7.827], [-0.0, -0.004, 7.862], [0.008, 0.007, 9.753], [-1.538, 2.658, 10.046], [1.546, 2.673, 10.177], [-0.033, 5.271, 12.639], [-1.565, 2.617, 12.835], [1.497, 2.59, 13.093], [-2.316, 1.311, 15.498], [-0.784, 3.963, 15.386], [0.714, 1.23, 15.485], [-0.041, -0.081, 18.079], [1.507, 2.597, 18.07], [-1.57, 2.598, 18.083]]}, "structure_relaxed_in_r2scan": {"lattice_angstrom": [[4.615, 2.664, 0.0], [-4.615, 2.664, 0.0], [-0.521, 1.948, 35.889]], "species": ["Au", "Er", "Au", "Er", "Au", "Au", "Si", "Si", "Si", "C", "C", "C", "Si", "Si", "Si", "C", "C", "C", "Si", "Si", "Si", "C", "C", "C", "Si", "Si", "Si", "C", "C", "C", "Si", "Si", "Si", "C", "C", "C", "Si", "Si", "Si", "C", "C", "C", "Si", "Si", "Si", "C", "C", "C", "Si", "Si", "Si", "C", "C", "C", "Si", "Au", "Er", "Er", "Au", "Au", "Er", "Au", "Au", "Er", "Au", "Au"], "cartesian_positions_angstrom": [[-0.269, 1.968, -15.351], [2.802, 1.965, -15.392], [-3.344, 1.954, -15.352], [0.48, 3.302, -12.841], [-2.491, 3.233, -12.77], [3.684, 3.258, -12.757], [3.023, 1.81, -10.453], [-0.034, 1.71, -10.416], [-3.031, 1.843, -10.418], [-0.016, 3.565, -9.893], [1.523, 0.917, -9.724], [3.048, 3.555, -9.722], [-0.008, 3.56, -7.919], [1.529, 0.902, -7.855], [3.062, 3.557, -7.854], [-0.009, 5.326, -7.26], [-1.538, 2.677, -7.26], [1.518, 2.678, -7.251], [-1.536, 2.671, -5.356], [-0.004, -0.003, -5.355], [1.527, 2.672, -5.352], [1.535, 0.891, -4.732], [-1.542, 0.891, -4.732], [-0.004, 3.556, -4.721], [1.538, 0.888, -2.831], [-1.538, 0.888, -2.831], [0.0, 3.553, -2.831], [0.0, 1.776, -2.204], [1.538, 4.441, -2.204], [-1.538, 4.441, -2.204], [0.0, 1.776, -0.317], [1.538, 4.441, -0.317], [-1.538, 4.441, -0.317], [-1.538, 2.664, 0.307], [0.0, 0.0, 0.307], [1.538, 2.664, 0.307], [-1.538, 2.664, 2.2], [0.0, 0.0, 2.2], [1.538, 2.664, 2.2], [0.0, 1.776, 2.831], [1.538, 4.441, 2.831], [-1.538, 4.441, 2.831], [0.002, 1.778, 4.731], [1.54, 4.441, 4.73], [-1.538, 4.442, 4.731], [1.537, 0.884, 5.354], [-1.532, 0.89, 5.353], [-0.002, 3.558, 5.352], [0.015, 3.534, 7.257], [3.058, 3.555, 7.26], [1.552, 0.91, 7.259], [-1.535, 2.669, 7.85], [1.542, 2.668, 7.844], [0.003, 0.001, 7.877], [-0.008, -0.014, 9.751], [-1.539, 2.684, 10.032], [1.535, 2.674, 10.145], [-0.038, 5.255, 12.616], [-1.567, 2.593, 12.816], [1.505, 2.602, 13.036], [-2.32, 1.288, 15.432], [-0.777, 3.956, 15.311], [0.694, 1.188, 15.395], [-0.034, -0.087, 17.964], [1.504, 2.598, 17.971], [-1.563, 2.583, 17.981]]}}], "notes_on_the_results": {"notes": ["the search could add or remove atoms at the chemical potentials given, as if from a reservoir, and the interface energy includes what that gained; had the two crystals been their only source, with pure elements left over, the same cells would give 2.24 J/m², or less if those elements reacted in turn"]}, "run_times": ["structure search with the learned potential PET-MAD, 2 runs (66 to 123 atoms): 450 to 609 s each on 16 vCPUs (AMD EPYC).", "r²SCAN relaxation in our DFT code, 2 runs (66 to 123 atoms): 100 to 235 s each on 16 vCPUs (AMD EPYC, Intel Xeon).", "r²SCAN single point in our DFT code (123 atoms): 852 s on 16 vCPUs (Intel Xeon).", "r²SCAN single point in our DFT code (66 atoms): 122 s on 16 vCPUs (Intel Xeon)."]}